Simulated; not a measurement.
{"step": "CH3C(O)CCHC(CCH)CH(CH)CH2* + O* → CH3C(O)CCHC(CCH)CH(C)CH2* + OH*", "face": "Ru(10-15)", "about": "Part of a network of reactions for the thermal atomic layer deposition of Ru on itself. The slab was cut from the crystal at rev-vdW-DF2's lattice (a = 2.711, c = 4.276 Å), and is 7.2 Å thick, with its lowest 50% of atoms held. It has narrow (0001) terraces, between steps of both close-packed sorts. In rev-vdW-DF2's tests of this slab with Cl, CO and an adatom, a finer k-mesh than the energies' moved an energy of adsorption by up to 0.01 eV (0.6%), a wider cell (where the site was the same) by 0.01 eV (0.6%), and more held layers by 0.13 eV (7.0%), where the percentages are of those energies' mean size.", "method": "Plane-wave PAW DFT in our DFT code. rev-vdW-DF2 made the structures and vibrations, from starts that learned potentials proposed, and r²SCAN+rVV10, optB88-vdW and RPBE are single points on those structures. optB88-vdW is close kin to rev-vdW-DF2, so their agreement shows little, and RPBE has no dispersion, so it binds large fragments too weakly. A star marks what is adsorbed. Each fragment is alone in its cell on a clean face, where a film that grows is crowded and rough. Energies are electronic, with no zero-point energy unless they say so. The slab is Ru100, with its lowest 50 atoms held, in a cell of 1.69 nm² by 25 Å, with a dipole correction. Its k-mesh is 2×2 shifted for structures and 2×2 shifted for energies, which are extrapolated from a Gaussian smearing of 0.2 eV. Each energy had a search for lower electronic states. rev-vdW-DF2's also tested for a magnet, and the other methods have spin only where it found one. Wavenumbers are with the slab held still, so by the reduced mass the stretch of a bond to one of its atoms is too low, by up to about half where that atom is much the lighter. Reactants and products are each at their lowest found, and apart, from runs that aren't among those timed here. Atoms count as bonded within 1.22 times the sum of their covalent radii plus 0.1 Å, and hollows of different stacking aren't told apart.", "search": "The learned potential PET-MAD began 18 scans and 40 guesses with the bonds half made, and refined the lowest, which it also tried at 24 other places. Another learned potential climbed from 32 copies of the lowest tops. DFT tried 3 of the lowest paths, and a lower one may exist. Moves between sites and conformers are taken to be faster than the step. One calculator jumped between all these structures, which is the likely cause of any warning on its trajectory's energy.", "known_errors": ["Against 15 barriers of small molecules on Ru, Rh, Ir and NiAl, derived from measurements (three are those of functionals that match molecular beams, one of them RPBE), the mean absolute error was 0.41 eV (46% of the mean size) in rev-vdW-DF2, 0.50 (55%) in r²SCAN+rVV10, 0.35 (39%) in optB88-vdW and 0.16 (18%) in RPBE. On average rev-vdW-DF2 put the 7 from the gas 0.56 eV (77%) too low, the 5 splittings on the surface 0.29 eV (31%) too low and the 3 recombinations 0.28 eV (22%) too high. In rev-vdW-DF2, 29 differences between them of over 0.2 eV (0.87 on average) were 58% off, and 86% had the right sign. So rev-vdW-DF2 missed our pass mark (0.2 eV and 25%, with differences under 50% off and 85% right in sign). RPBE met it. Trends between faces are barely tested. No measured case had a halogen, a precursor or a large ligand, or was on Mo or a silicide.", "A random 162 steps were searched again on PET-MAD alone, about three times as hard and from another seed. In rev-vdW-DF2 its top was over 0.1 eV lower (about 14% of a typical barrier) in 24, and that much higher in 11. Only 10 of the lower ones were converged saddles that lead to the products, and those were at most 0.5 eV lower.", "As a test of the program alone, VASP made r²SCAN+rVV10 single points on the same structures for 1099 steps of smaller fragments without spin. Its barriers differed from our DFT code's by a mean 0.004 eV (0.6% of their mean size), and by at most 0.03."], "outcome": "The top is a saddle that was converged on DFT's forces, with a negative curvature along its mode. DFT relaxations from its two sides gave the structures before and after it. Those could stop at 0.05 eV/Å, so either may be a shelf and no true minimum.", "top_above_the_reactants_eV": {"rev-vdW-DF2": 1.48, "r²SCAN+rVV10": 1.58, "optB88-vdW": 1.51, "RPBE": 1.57, "range": "0.10 eV, 7% of their mean size (0.10 eV without RPBE)"}, "reaction_energy_eV": {"rev-vdW-DF2": 0.18, "r²SCAN+rVV10": 0.11, "optB88-vdW": 0.29, "RPBE": 0.24, "range": "0.18 eV, 88% of their mean size (0.18 eV without RPBE)", "signs": "agree"}, "rates": {"about": "By transition-state theory, at kT/h over the highest in free energy of the top and the two sides, with no tunnelling, diffusion or count of equivalent paths. Where two fragments meet, a constant is per site, and is to be multiplied by both coverages. The adsorbate's atoms vibrate harmonically on a rigid slab, with imaginary modes and those under 50 cm⁻¹ raised to that, which understates the entropy of what is loosely bound.", "°C": [200, 300, 400], "forward": {"rev-vdW-DF2_zero_point_change_to_the_top_eV": -0.13, "rev-vdW-DF2_prefactor_over_the_top_at_300_°C_per_s": "1.2e+13", "log10_rate_constant_per_s": {"rev-vdW-DF2": [-1.4, 1.2, 3.0], "r²SCAN+rVV10": [-2.4, 0.4, 2.3], "optB88-vdW": [-1.7, 1.0, 2.8], "RPBE": [-2.3, 0.4, 2.3], "range": [1.0, 0.8, 0.7], "range_without_RPBE": [1.0, 0.8, 0.7]}}, "backward": {"rev-vdW-DF2_zero_point_change_to_the_top_eV": -0.14, "rev-vdW-DF2_prefactor_over_the_top_at_300_°C_per_s": "1.0e+13", "log10_rate_constant_per_s": {"rev-vdW-DF2": [0.5, 2.7, 4.3], "r²SCAN+rVV10": [-1.2, 1.3, 3.1], "optB88-vdW": [1.4, 3.5, 4.9], "RPBE": [0.3, 2.5, 4.1], "range": [2.6, 2.2, 1.8], "range_without_RPBE": [2.6, 2.2, 1.8]}}}, "in_rev-vdW-DF2": {"apart": {"CH3C(O)CCHC(CCH)CH(CH)CH2*": "C to 2 Ru (×5); C to 1 Ru (×2); O to 1 Ru", "O*": "O to 2 Ru", "CH3C(O)CCHC(CCH)CH(C)CH2*": "C to 3 Ru (×2); C to 2 Ru (×3); H to 1 Ru; C to 1 Ru (×3); O to 1 Ru", "OH*": "O to 2 Ru"}, "along_the_path": {"before": {"eV_against_the_top_on_the_structures_mesh": -1.23, "parting_C16–H17_Å": 1.1, "forming_H17–O21_Å": 3.61, "bonded": "C to 2 Ru (×5); C to 1 Ru; O to 1 Ru; O to 2 Ru"}, "top": {"eV_against_the_top_on_the_structures_mesh": 0.0, "parting_C16–H17_Å": 1.37, "forming_H17–O21_Å": 1.24, "bonded": "C to 2 Ru (×5); C to 1 Ru; O to 1 Ru; O to 2 Ru"}, "after": {"eV_against_the_top_on_the_structures_mesh": -0.4, "parting_C16–H17_Å": 2.31, "forming_H17–O21_Å": 0.98, "bonded": "C to 2 Ru (×4); C to 1 Ru (×2); O to 1 Ru; O to 2 Ru"}}, "at_the_top": {"bonds_to_the_slab_Å": {"C1–Ru(s)": [2.12, 2.17], "C3–Ru(s)": [2.11, 2.11], "C5–Ru(s)": [2.34], "C7–Ru(s)": [2.11, 2.17], "O13–Ru(s)": [2.06], "C16–Ru(s)": [2.0, 2.03], "C18–Ru(s)": [2.2, 2.39], "O21–Ru(s)": [1.97, 2.07]}, "own_bonds_Å": {"C1–C3": 1.43, "C3–C4": 1.46, "C4–C5": 1.42, "C5–C7": 1.47, "C7–C8": 1.42, "C8–C9": 1.5, "C8–O13": 1.29, "C4–C14": 1.52, "C14–C16": 1.52, "C16–H17": 1.37, "C14–C18": 1.54, "H17–O21": 1.24}, "bader_charge_e": -2.37, "bader_charges_e": {"C1": -0.3, "C3": -0.28, "C4": -0.04, "C5": -0.11, "C7": -0.31, "C8": 0.72, "C9": 0.01, "O13": -1.08, "C14": 0.07, "C16": -0.51, "C18": -0.26, "O21": -0.9}, "work_function_eV": {"clean": 4.87, "with_it": 4.39}, "d_band_centre_of_the_bonded_atoms_when_clean_eV": -1.43, "largest_move_of_a_slab_atom_Å": 0.12, "wavenumbers_cm-1": "1481i 37 80 141 150 186 202 227 263 274 287 296 304 339 352 366 427 433 454 461 509 525 533 544 562 581 610 636 712 725 775 813 868 902 927 966 989 994 1006 1031 1056 1093 1108 1155 1166 1225 1247 1295 1318 1332 1349 1373 1392 1419 1426 2724 2875 2919 2939 2941 2978 2997 3055", "structure_Å": "C1 0.00 0.00 0.58; H2 -0.62 0.24 1.46; C3 0.66 -1.27 0.51; C4 0.47 -2.56 1.17; C5 -0.76 -3.21 1.46; H6 -0.68 -4.04 2.17; C7 -2.07 -2.59 1.22; C8 -2.94 -2.17 2.26; C9 -2.59 -2.36 3.71; H10 -1.67 -1.80 3.94; H11 -3.40 -2.01 4.35; H12 -2.38 -3.42 3.93; O13 -4.06 -1.58 2.01; C14 1.76 -3.21 1.61; H15 1.60 -3.75 2.57; C16 2.31 -4.13 0.53; H17 2.86 -5.35 0.79; C18 2.87 -2.15 1.70; H19 2.72 -1.35 2.45; H20 3.85 -2.61 2.00; O21 3.57 -6.35 0.60; Ru(s) -0.69 0.46 -1.43; Ru(s) 1.30 1.51 -0.13; Ru(s) 0.63 -1.92 -1.49; Ru(s) 2.65 -0.88 -0.09; Ru(s) -0.69 -4.15 -0.69; Ru(s) -2.06 -1.77 -0.72; Ru(s) -3.23 -3.97 0.01; Ru(s) -4.58 -1.60 0.02; Ru(s) 1.90 -4.33 -1.44; Ru(s) 3.94 -3.19 -0.16; Ru(s) 3.19 -6.72 -1.40; Ru(s) 5.22 -5.61 -0.17"}}, "notes": ["Whatever has over nine atoms other than H is in a wider cell than the rest. Each energy is taken against its own cell's clean slab."], "run_times": ["a search for a fragment's poses with the learned potential PET-MAD (120 atoms): 982 s on 16 vCPUs (AMD EPYC).", "a search for a step's saddles with the learned potential PET-MAD (121 atoms): 2,469 s on 16 vCPUs (Intel Xeon).", "rev-vdW-DF2 search for a saddle and its ends in our DFT code, with the learned potential PET-MAD choosing the steps (121 atoms): 5,679 s on 16 vCPUs (Intel Xeon).", "rev-vdW-DF2 relaxation of a slab in our DFT code (100 atoms): 60 s on 16 vCPUs (AMD EPYC).", "rev-vdW-DF2 single point on a slab in our DFT code, with a search for lower electronic states, 3 runs (100 to 121 atoms): 44 to 1,499 s each on 16 vCPUs (AMD EPYC).", "r²SCAN+rVV10 single point on a slab in our DFT code, with a search for lower electronic states, 2 runs (100 to 121 atoms): 226 to 1,027 s each on 16 vCPUs (AMD EPYC, Intel Xeon).", "optB88-vdW single point on a slab in our DFT code, with a search for lower electronic states, 2 runs (100 to 121 atoms): 54 to 175 s each on 16 vCPUs (AMD EPYC, Intel Xeon).", "RPBE single point on a slab in our DFT code, with a search for lower electronic states, 2 runs (100 to 121 atoms): 59 to 157 s each on 16 vCPUs (Intel Xeon).", "searches for saddles and their ends with a learned potential, and not DFT (121 atoms): 15 s on one shared H100.", "rev-vdW-DF2 force constants of an adsorbate by finite differences in our DFT code, 4 runs (121 atoms): 1,137 to 2,309 s each on 16 vCPUs (AMD EPYC)."]}